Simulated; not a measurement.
{"formula": "Ga3AlP4", "space_group": "I-42m", "property": "large polarons", "method": {"name": "r²SCAN, by Fröhlich's model and Feynman's solution of it, from the band masses, the Born charges and the vibrations at Γ", "program": "dft", "known_error": "In our tests on six simple semiconductors and halides, the electrons' coupling lay within 20% of the value that follows from measurements in five (listed by Devreese, arXiv:cond-mat/0004497) and was half of it in CuCl (whose measured phonon we took from memory), and holes, edges of d or f bands and compounds of Pb, Bi or Po weren't tested."}, "notes": ["Masses are in electron masses, at the polar phonons' energy from each band edge, and α is the Fröhlich coupling. The model leaves out short-range forces, which can trap a carrier whatever its α.", "Here k is in the reciprocal vectors of the cell that is given.", "The remaining notes are on the crystal's structure and ground state.", "The gap in r²SCAN is typically 20 to 30% too narrow, by our tests."], "values": {"electron_frohlich_coupling": null, "electron_polaron_binding_meV": null, "electron_polaron_mass_m_e": null, "hole_frohlich_coupling": 0.265, "hole_polaron_binding_meV": 14, "hole_polaron_mass_m_e": 0.48, "mean_longitudinal_polar_phonon_meV": 51}, "structure": {"cell": {"a": 5.459, "c": 10.918}, "sites": [["Ga", "2a", 0, 0, 0], ["Ga", "4d", 0, 0.5, 0.25], ["Al", "2b", 0, 0, 0.5], ["P", "8i", 0.2502, 0.2502, 0.375]], "relaxed_in": "r²SCAN", "starting_structure": "a calculated one from the Alexandria database"}, "ground_state": {"method": "r²SCAN", "program": "dft", "energy_above_hull_meV_per_atom": 3, "magnetic_order": "none"}, "notes_on_the_results": {"notes": ["ε∞ is 8.82 and ε₀ is 10.9, and 1/ε∞ − 1/ε₀, as a mean over directions, is 0.0217. The longitudinal polar modes that screen most lie between 46 and 57 meV.", "Electrons, at a point near k = (0.1, 0, 1): the conductivity mass is 0.32, and α uses ⟨√m⟩² = 0.44. Summed over the polar modes, α is 0.23, and with a mean phonon of 51 meV the length √(ħ/2mω) is 13.0 Å. The polaron is bound by 12.1 meV, and its mass is 0.34. With the band's anisotropy, the coupling adds to the polaron's mass, to first order, as α = 0.28 would in a round band. By direction and band, the masses run from about 0.25 to 1.6 or more, so one mass stands for them only roughly. The conductivity mass and the polaron's mass are unsure, since they depend on how the band is interpolated and averaged between the calculated directions. None of these numbers for the electrons counts as a value, since in r²SCAN another valley at a point near k = (0, 0, 0.23), or a flat stretch of the band, lies within 0.05 eV of their edge, and the model leaves that out.", "Holes, at Γ: the conductivity mass is 0.46, and α uses ⟨√m⟩² = 0.56, over 3 bands. Summed over the polar modes, α is 0.27, and with a mean phonon of 51 meV the length √(ħ/2mω) is 11.5 Å. The polaron is bound by 13.6 meV, and its mass is 0.48. By direction and band, the masses run from about 0.12 to 2.9 or more, so one mass stands for them only roughly.", "Each band within 0.12 eV of an edge is calculated out to 0.4 Å⁻¹ from it, and interpolated smoothly between the calculated directions. The conductivity mass is from the carriers' mean squared speed in those bands, by Boltzmann's weights. Their kT is set to two fifths of the phonons' energy, so that a parabolic band's current would be carried at that energy.", "For the coupling and the range of masses, a band is taken as a parabola in each direction, which understates α and the polaron's mass where it flattens further out. Where it doesn't reach the phonons' energy, the parabola is fitted where it comes nearest to that, and is rough. In the coupling, a split-off band counts by its Boltzmann factor at 300 K, or is left out if it's over 0.04 eV away and flat in some direction. A polaron's mass is the conductivity mass times the factor that Feynman's whole solution gives for the ellipsoid that best fits its band."]}, "run_times": {"this_property": ["r²SCAN DFPT Γ-point phonons, permittivity and Born charges with their ground state (8 atoms, 5×5×5 k-mesh, 6×6×6 k-mesh for the field's response in a reduced basis): 2.1 min on 16 vCPUs (AMD EPYC).", "r²SCAN single point with band energies, 7 runs (8 atoms, 75 k-points): from 6 s (bands at 1 k-point) to 31 s (bands at 169 k-points) on 4 vCPUs (Intel Xeon), summing to 85 s.", "Together these used 39 vCPU-minutes."]}}